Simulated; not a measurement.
{"formula": "TiV3Ru4", "space_group": "Pmmm", "property": "magnetic moments under pressure", "method": {"name": "r²SCAN, from cells of slightly less and more volume with the shape and atoms relaxed, at 0 K", "program": "dft", "known_error": "In our tests of r²SCAN on three strongly magnetic metals, the net moment's fall with pressure was within 12% of the measured one in two of them, but three times too small in YFe₂, and in 29 crystals whose d ln m/d ln V was 1 or more, another meta-GGA found no magnetic order in half, and typically differed by a factor of two in the rest."}, "notes": ["The remaining notes are on the crystal's structure and ground state.", "r²SCAN can give a metal moments that are too large, or that the real one lacks, and can choose the wrong order."], "caution": "Some of these results are doubtful; see the notes after them.", "values": {"log_moment_slope_with_log_volume": 4.11, "hydrostatic_bulk_modulus_GPa": 243}, "structure": {"cell": {"a": 3.014, "b": 4.256, "c": 8.526}, "sites": [["Ti", "1a", 0, 0, 0], ["V", "1c", 0, 0, 0.5], ["V", "2r", 0, 0.5, 0.2546], ["Ru", "1f", 0.5, 0.5, 0], ["Ru", "1h", 0.5, 0.5, 0.5], ["Ru", "2s", 0.5, 0, 0.2516]], "relaxed_in": "r²SCAN", "starting_structure": "a calculated one from the Alexandria database"}, "ground_state": {"method": "r²SCAN", "program": "dft", "energy_above_hull_meV_per_atom": 26, "magnetic_order": "ferromagnetic"}, "notes_on_the_results": {"notes": ["With 2% less and more volume (steps of 0.02 in ln V), and the shape and atoms relaxed, in the same magnetic order, the pressure changes by +5.10 and −4.60 GPa, which is a bulk modulus of 243 GPa. Each 1% of volume changes a by 0.35%, b by 0.32% and c by 0.33%.", "The integral of the spin density's size, which is 0.45 μB per atom, changes by −7.52% when squeezed and by +8.93% when stretched, so d ln m/d ln V is 4.11. The net moment changes by −0.102 and +0.125 μB per formula unit.", "Its elastic constants didn't settle whether the structure is mechanically stable, and these results are for it with its symmetry kept."]}, "run_times": {"this_property": ["r²SCAN relaxation in a fixed cell, 6 runs (8 atoms, 800 k-points, spin-polarised): from 9 s (1 step) to 40 s (3 steps) on 16 vCPUs, summing to 2.0 min."]}}